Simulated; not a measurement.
{"formula": "Cs2NaZrBr6", "space_group": "Fm-3m", "property": "band gap", "method": {"name": "HSE06, without phonons or spin–orbit coupling", "program": "dft", "known_error": "We have no test on such magnets, and in our tests on 44 magnetic insulators of 3d metals HSE06 missed the measured gap by 0.7 eV on average."}, "notes": ["Whether the gap is direct is judged in the zone of the magnetic cell, which is twice as large as the crystal's primitive cell and folds its bands.", "The remaining notes are on the crystal's structure and ground state.", "r²SCAN+rVV10 can choose the wrong magnetic order, or give one to a crystal that really has none."], "caution": "The crystal's structure or ground state is in some doubt; see the notes after the results.", "values": {"band_gap_eV": 1.44, "gap_type": "indirect, but nearly direct", "least_direct_gap_eV": 1.46, "sizes_of_the_largest_moments_within_atomic_spheres_μB": {"Zr": 0.61}}, "structure": {"cell": {"a": 11.066}, "sites": [["Cs", "8c", 0.25, 0.25, 0.25], ["Na", "4a", 0, 0, 0], ["Zr", "4b", 0.5, 0.5, 0.5], ["Br", "24e", 0.2567, 0, 0]], "relaxed_in": "r²SCAN+rVV10", "starting_structure": "a calculated one from the Alexandria database"}, "ground_state": {"method": "r²SCAN+rVV10", "program": "dft", "energy_above_hull_meV_per_atom": 31, "band_gap_eV": 0.47, "magnetic_order": "antiferromagnetic"}, "notes_on_the_results": {"notes": ["The remaining notes are on the crystal's structure and ground state.", "A distortion to a lower symmetry strains the crystal by up to 1.0% and shifts atoms by up to 0.02 Å, which is averaged out in the structure that is given."]}, "run_times": {"this_property": ["HSE06 single point with band energies (20 atoms, 15 k-points, bands at 7 k-points, spin-polarised): 2.0 min on 32 vCPUs (Intel Xeon)."]}}